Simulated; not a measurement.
{"formula": "CrPd2Au6", "space_group": "C2/m", "property": "band gap", "method": {"name": "HSE06, without phonons or spin–orbit coupling", "program": "dft", "known_error": "In our tests HSE06 closed several narrow gaps, of up to 0.3 eV, and an optical one of 0.75 eV. A zero can also be false where the real crystal has a lower symmetry."}, "notes": ["The remaining notes are on the crystal's structure and ground state.", "r²SCAN can give a metal moments that are too large, or that the real one lacks, and can choose the wrong order."], "structure": {"cell": {"a": 12.226, "b": 4.005, "c": 6.456, "beta": 108.51}, "sites": [["Cr", "2a", 0, 0, 0], ["Pd", "4i", 0.4456, 0, 0.6691], ["Au", "4i", 0.1082, 0, 0.6689], ["Au", "4i", 0.2204, 0, 0.3327], ["Au", "4i", 0.3391, 0, 0.9979]], "relaxed_in": "r²SCAN", "starting_structure": "a calculated one from the Alexandria database"}, "values": {"band_gap_eV": 0.0}, "ground_state": {"method": "r²SCAN", "program": "dft", "energy_above_hull_meV_per_atom": 0, "band_gap_eV": 0.0, "band_gap_with_spin_orbit_eV": 0.0, "magnetic_order": "antiferromagnetic"}, "run_times": {"this_property": ["HSE06 single point with band energies (18 atoms, 60 k-points, bands at 15 k-points, spin-polarised): 2.4 min on 32 vCPUs (Intel Xeon).", "HSE06 single point (18 atoms, 60 k-points, spin-polarised): 73 s on 32 vCPUs (Intel Xeon).", "Together these used 1.9 vCPU-hours."]}}